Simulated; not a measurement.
{"formula": "CaNi5As3", "space_group": "Cmcm", "property": "optical response and colour of a metal", "method": {"name": "r²SCAN", "program": "dft", "known_error": "In our tests on 21 metals, its reflectance near 633 nm missed the measured one by 4 percentage points in the median, but by 19 to 28 in copper, TiN and AuAl₂, and in an earlier test by 38 in VN."}, "notes": ["The spectrum is that of independent particles, without local fields or spin–orbit coupling. The free electrons' damping isn't calculated, but taken as 0.1 eV. The transitions between bands are smeared by 0.1 eV, and their lifetimes, which would smooth peaks and dips, are left out.", "A reflectance is a flat surface's at normal incidence, and the colour is that of its mirror reflection in daylight. They and ε are means over polarisations. The film is free-standing and has that mean ε, and the sunlight is AM1.5G. The sphere is far smaller than the wavelength, and a value for a range is a mean over photon energy.", "The lowest plasmon is taken as the first energy at which ε₁ rises through zero with an ε₂ under 2, or under 5 if that zero is sharp. The strongest peak of energy loss can lie far higher. Over 8 eV ε₁ often grazes zero, so the plasmon can be many eV wide, and another zero could have counted. Its energy hasn't been tested against measurement."], "structure": {"cell": {"a": 3.676, "b": 12.1, "c": 11.729}, "sites": [["Ca", "4c", 0, 0.1618, 0.25], ["Ni", "4a", 0, 0, 0], ["Ni", "8f", 0, 0.194, 0.568], ["Ni", "8f", 0, 0.4524, 0.1443], ["As", "4c", 0, 0.8845, 0.25], ["As", "8f", 0, 0.3787, 0.5443]], "relaxed_in": "r²SCAN", "starting_structure": "a calculated one from the Alexandria database"}, "values": {"unscreened_plasma_energy_of_free_electrons_eV": 2.56, "least_unscreened_plasma_energy_over_polarisations_eV": 2.23, "polarisation_of_plasmon_and_onset": "along a", "lowest_plasmon_eV": 17.59, "interband_onset_eV": null, "reflectance_percent": {"450 nm": 43, "550 nm": 53, "633 nm": 58, "650 nm": 57}, "permittivity_at_633_nm": {"ε1": -4.4, "ε2": 18}, "interband_ε2": {"0.5 eV": 65, "0.75 eV": 42, "1 eV": 36, "1.25 eV": 29, "1.5 eV": 23, "2 eV": 18, "3 eV": 8.1, "5 eV": 6.9}, "plasmonic_quality_−ε1/ε2_at_633_nm": 0.24, "colour_CIELAB": {"L*": 78, "a*": 1, "b*": 10, "C*": 10}, "sunlight_absorbed_by_an_opaque_piece_percent": 43, "daylight_through_a_10_nm_film_percent": 32, "width_of_hyperbolic_range_eV": 0.0, "absorption_of_a_small_sphere_in_water_um2_per_um3": {"400 to 700 nm": 24, "700 to 1350 nm": 5.7}, "mean_interband_ε2_from_800_to_2500_nm": 36}, "ground_state": {"method": "r²SCAN", "program": "dft", "energy_above_hull_meV_per_atom": 0, "magnetic_order": "none"}, "notes_on_the_results": {"notes": ["The free electrons' plasma energy is 2.56 eV (3.0 along a, 2.2 along b and 2.4 along c). The plasmon is given for light polarised along a, where the crystal conducts best. That polarisation's ε₁ first rises through zero at 0.92 eV, but with an ε₂ of 32 that is too damped to count as a plasmon. The lowest zero that is sharp, or has little loss, is the plasmon at 17.59 eV.", "For light polarised along a, the ε₂ of the transitions between bands is already over 1 at 0.3 eV, the lowest energy that is looked at, so no onset is given. A clear window, in which it stays under 1 just above the plasmon, is looked for only where the plasmon lies under 5 eV.", "At 633 nm, depending on the polarisation, it reflects 57% along a, 60% along b and 56% along c, a contrast of 5 points by the unrounded values.", "Between 0.5 and 5 eV, a small sphere of it in water absorbs with its most prominent peak at 3.62 eV, where its cross-section for each volume is 45 μm² per μm³ and ε is −0.51 + 5.9i for the polarisation that absorbs most. The sphere's plasmon needs ε₁ near −3.5 and a small ε₂.", "From 2.96 eV to 3.69 eV, ε₁ is negative for one polarisation and positive for another, and that is the widest of several such stretches. But to count as hyperbolic it has to be larger in size than ε₂ in both, and no such range is 0.05 eV wide. Within that stretch it comes nearest at 3.44 eV, where ε is 1.3 + 7.4i along a, 0.41 + 6.7i along b and −1.2 + 7.4i along c."]}, "run_times": {"this_property": ["r²SCAN single point with independent-particle optics (18 atoms, 240 k-points, 120-point k-mesh for the optics, 287 bands, k·p interpolation between the k-points): 2.1 min on 16 vCPUs (Intel Xeon)."]}}